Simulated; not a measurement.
{"formula": "Ag5Sc2Cl12", "space_group": "C2/m", "property": "Bader charges", "method": {"name": "r²SCAN+rVV10, with Bader's analysis of the density", "program": "our DFT code", "known_error": "In our tests on over 100 crystals, our DFT code's and VASP's mean charges of an element differed by 0.01 e in the median, and by about 0.3 e at most, in perchlorates, where our DFT code's match a calculation with all the electrons."}, "notes": ["Sites are numbered by element in the order of the structure's list, and are given only where an element's atoms differ by 0.05 e or more.", "A Bader charge is not an oxidation state: in a salt it's usually smaller, and in an alloy it also counts how the atoms share the space.", "Our own script averages the atoms' charges, and gives any maximum of the density on a bond between two like atoms of a non-metal or metalloid to those atoms.", "Electrons between the atoms, as in an electride, count as an atom's unless the density has a maximum there."], "caution": "The crystal's structure or ground state is in some doubt; see the notes after the results.", "structure": {"cell": {"a": 13.71, "b": 7.296, "c": 9.129, "beta": 103.31}, "sites": [["Ag", "2a", 0, 0, 0], ["Ag", "4i", 0.2776, 0, 0.7943], ["Ag", "4i", 0.2878, 0, 0.1232], ["Sc", "4h", 0, 0.2504, 0.5], ["Cl", "4i", 0.0417, 0, 0.3368], ["Cl", "4i", 0.4627, 0, 0.6702], ["Cl", "8j", 0.1295, 0.2452, 0.0274], ["Cl", "8j", 0.1761, 0.2602, 0.6378]], "relaxed_in": "r²SCAN+rVV10", "starting_structure": "a calculated one from the Alexandria database"}, "values": {"mean_charges_e": {"Ag": 0.68, "Sc": 2.01, "Cl": -0.62}, "charges_of_unlike_sites_e": {"Ag1": 0.76, "Ag2": 0.67, "Ag3": 0.65, "Cl1": -0.69, "Cl2": -0.69, "Cl3": -0.53, "Cl4": -0.63}, "mean_basin_volumes_Å3": {"Ag": 18.9, "Sc": 9.6, "Cl": 27.5}}, "ground_state": {"method": "r²SCAN+rVV10", "program": "our DFT code", "energy_above_hull_meV_per_atom": 32, "magnetic_order": "none"}, "notes_on_the_results": {"notes": ["The remaining notes are on the crystal's structure and ground state.", "By the formula's charges, there are holes on its Ag or its anions, which r²SCAN+rVV10 may spread too far. So the real crystal may have moments or a gap, as most other salts with such holes do in our calculations."]}, "run_times": {"this_property": ["Our DFT code, r²SCAN+rVV10 single point with Bader charges (19 atoms, 245 k-points): 49 s on 16 vCPUs (Intel Xeon)."]}}